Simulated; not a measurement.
{"material": "amorphous SiO₂/largely crystalline HfO₂ with an oxide layer of 75% Pm and 25% Ce", "family": "dipole layers between amorphous silica and largely crystalline hafnia", "design": {"dopant": "Ce", "codopant": "Pm", "share": 75}, "added_cations_1e14_per_cm2": {"Ce": 1.81, "Pm": 5.44}, "method": "Learned potentials made this structure. NEP89 quenched the two films, and PET-MAD relaxed them, and then, with every mass set to 25 u, melted the middle of the stack at 5000 K, held it at 3200 K for 4.5 ps, cooled it to 1400 K in 9 ps and then to 100 K, and relaxed it. r²SCAN in our DFT code at 500 eV (PAW, Γ point, dipole correction) then relaxed it for up to 12 steps, towards 0.12 eV/Å. Atoms tagged 0 stayed where the potentials put them, and those tagged 2 moved as one body. The undoped stacks' and crystalline oxides' values were calculated beforehand in our DFT code, with the same PAW files. A threshold shift is the vacuum step of a blank, which is the same stack with a layer of HfO₂, less this stack's. The learned potential is poor for open 4f shells, so it melted La in place of Pm, and only the DFT relaxation tells the two apart. There Pm is trivalent, with its 4f electrons held in the core, so their levels are left out of the gap.", "check_against_measurements": "This method missed its check: for six elements, differences between mean shifts were 0.32 V off, where 0.25 was allowed and predicting no change gives 0.44. That supports a large change's direction, and not its size. The other quantities are unchecked. No measured shift was compared for Ce. No measured shift was compared for Pm.", "limits": "There is no silicon channel, gate metal or fixed charge, and the layer was put at the interface by hand. The potentials have no explicit long-range electrostatics. PET-MAD's energies favour large dipoles more than r²SCAN's do, so it probably exaggerates differences between layers. The slab's free faces can set its gap. The melt's height is fixed by an assumed volume for each oxide, which the added thickness mostly repeats.", "note": "This is one small glass. Its step scatters from glass to glass by 0.6 to 1.2 V, depending on the layer, so only the mean of many is a prediction. A state's shares are as our DFT code divides it among the atoms, and another division would give other shares.", "caution": "Some of these results are doubtful; see the notes after them.", "zero_of_the_shifts": "The blank only adds HfO₂ to HfO₂, which should shift nothing, yet its vacuum step lies 0.26 ± 0.05 V from that of the stack with no layer, for an unknown cause. So the zero of these shifts is unsure by about that much, and those from the blank were mostly more negative than the measured ones.", "threshold_shift_of_all_cells_V": {"mean": -0.546, "standard_error": 0.064, "cells": 127, "mean_from_the_stack_with_no_layer": -0.279}, "r2SCAN": {"vacuum_step_hafnia_less_silica_eV": -1.086, "slab_gap_eV": 1.736, "highest_filled_state_shares": {"O": 0.95, "Si": 0.0, "Hf": 0.04, "Pm": 0.01, "Ce": 0.0}, "lowest_empty_state_shares": {"O": 0.03, "Si": 0.0, "Hf": 0.0, "Pm": 0.0, "Ce": 0.97}, "threshold_shift_V": -0.554, "largest_force_left_eV_per_angstrom": 0.112, "dopants": {"Ce": {"effective_coordination_number": 4.52, "oxygen_bond_angstrom": 2.207, "share_of_its_oxygens_on_Si": 0.18, "share_of_its_oxygens_on_Hf": 0.64}, "Pm": {"effective_coordination_number": 5.37, "oxygen_bond_angstrom": 2.36, "share_of_its_oxygens_on_Si": 0.32, "share_of_its_oxygens_on_Hf": 0.68}}, "Si_O_Si_bridges": 44, "oxygens_on_one_Si": 8, "O_O_bonds": 0}, "HSE06_on_that_structure": {"vacuum_step_hafnia_less_silica_eV": -1.213, "slab_gap_eV": 3.327}, "structure_from_the_learned_potentials": {"cell_angstrom": [10.5, 10.5, 30.0], "elements": "O O Si O Si O Si O O O O Si O Si O O Si O O O O O O Si O O O O Si O O O Si Si Si O O Si O O Si O Si O O Si Si O O Si O Si Si O Si Si O O O O O O O O O O O Si O O Si Si O O Hf Hf O O O Hf Hf O O O O Hf Hf O Hf O Hf Hf O O O O O O O Hf Hf O O O O O O O O O Hf Hf O O O Hf Hf O O Hf O Hf O O O O Hf O Hf Hf O Hf Hf O O O O O Hf O Hf O O O O O Pm O O Ce Pm Pm O Ce O Pm O Pm O O O O O Pm O", "tags": "000011001110110101010000001100001000010110110011101011110100011001001010111221221112122122212111212211112111122112121222212221112221122212121221111111111111111111111", "positions_angstrom": [[2.664, 7.051, 7.713], [5.564, 3.476, 8.185], [6.219, 0.589, 7.214], [2.446, 10.055, 9.124], [3.148, 0.502, 13.526], [7.766, 9.826, 10.236], [6.163, 3.412, 6.684], [1.375, 8.033, 5.68], [10.462, 10.072, 10.225], [7.401, 6.351, 10.624], [8.424, 0.972, 17.581], [8.824, 4.387, 7.502], [4.601, 4.913, 14.582], [4.87, 1.913, 11.457], [7.292, 1.156, 8.326], [1.864, 5.558, 11.166], [5.41, 6.345, 6.191], [3.842, 7.021, 10.123], [6.736, 7.254, 5.881], [2.75, 7.645, 12.46], [0.376, 8.959, 7.932], [8.032, 5.595, 8.182], [9.531, 3.603, 8.742], [0.558, 3.048, 8.764], [3.46, 4.846, 8.763], [6.916, 9.828, 6.48], [3.5, 1.44, 12.187], [5.589, 0.861, 10.426], [0.179, 8.973, 6.333], [4.008, 6.889, 5.496], [3.392, 2.081, 8.785], [5.607, 4.732, 5.867], [0.677, 4.455, 11.324], [7.649, 8.38, 6.672], [3.836, 6.4, 8.64], [9.908, 4.815, 6.361], [5.872, 1.86, 6.217], [3.822, 8.148, 13.551], [5.21, 6.528, 7.789], [1.433, 7.956, 10.201], [7.492, 2.606, 12.259], [7.77, 8.082, 8.282], [8.292, 5.409, 11.654], [9.342, 7.698, 10.073], [9.162, 8.438, 6.034], [3.307, 0.58, 8.162], [8.158, 6.874, 9.261], [9.727, 5.086, 10.949], [7.349, 4.126, 11.78], [0.934, 4.253, 6.256], [0.687, 3.948, 12.839], [4.21, 3.451, 9.048], [7.163, 0.792, 9.936], [4.138, 9.72, 13.419], [1.066, 9.265, 9.348], [9.187, 9.192, 10.751], [0.987, 2.714, 5.634], [4.563, 3.298, 10.646], [1.383, 4.032, 7.785], [1.86, 5.415, 5.623], [4.829, 0.07, 7.91], [1.031, 3.219, 10.295], [7.985, 1.785, 10.924], [2.594, 0.757, 6.707], [7.766, 3.491, 6.702], [5.972, 2.148, 12.631], [0.278, 0.039, 5.827], [2.464, 6.873, 6.093], [8.582, 5.947, 13.154], [0.528, 1.597, 8.016], [2.463, 7.047, 11.006], [1.073, 1.298, 6.486], [5.843, 8.667, 18.927], [2.643, 0.076, 20.471], [4.396, 7.138, 19.203], [2.451, 8.694, 24.083], [0.98, 8.697, 22.689], [0.368, 2.497, 15.158], [8.951, 8.705, 22.482], [2.452, 1.692, 24.082], [7.094, 8.635, 20.498], [0.131, 10.335, 20.842], [3.24, 8.707, 18.894], [1.305, 10.446, 24.503], [8.118, 6.907, 20.087], [2.452, 5.19, 24.08], [10.368, 3.444, 22.967], [9.775, 7.234, 16.912], [7.705, 5.196, 24.067], [3.75, 6.943, 24.453], [5.114, 6.945, 22.977], [6.46, 1.642, 20.525], [3.748, 10.443, 24.458], [0.752, 8.578, 18.729], [8.136, 2.473, 19.706], [5.271, 10.442, 20.844], [8.951, 1.695, 22.485], [6.11, 2.632, 16.291], [0.983, 5.193, 22.684], [5.112, 10.444, 22.98], [4.344, 1.83, 16.653], [0.282, 3.488, 20.954], [7.762, 0.061, 20.757], [3.069, 3.408, 16.439], [3.697, 8.698, 22.497], [6.89, 4.634, 18.553], [0.613, 5.569, 18.656], [5.687, 3.464, 20.939], [4.85, 10.352, 16.97], [6.227, 8.696, 22.684], [5.116, 3.444, 22.977], [4.915, 6.511, 15.56], [6.656, 7.413, 15.808], [6.229, 1.693, 22.69], [2.774, 6.758, 20.338], [10.37, 6.945, 22.966], [1.703, 8.752, 20.442], [9.002, 6.948, 24.435], [6.559, 10.442, 24.502], [7.704, 8.696, 24.068], [8.955, 5.197, 22.482], [7.514, 2.852, 17.624], [1.304, 3.445, 24.504], [9.0, 10.447, 24.445], [3.701, 1.691, 22.496], [4.051, 6.362, 17.408], [9.732, 7.312, 18.861], [0.239, 7.025, 20.855], [7.706, 1.694, 24.073], [10.366, 10.447, 22.97], [3.749, 3.44, 24.453], [4.23, 10.465, 18.998], [1.687, 1.875, 20.381], [6.229, 5.196, 22.683], [6.56, 3.448, 24.498], [1.307, 6.942, 24.498], [5.644, 6.909, 20.832], [9.0, 3.446, 24.438], [1.434, 5.182, 20.455], [3.701, 5.191, 22.496], [9.238, 0.557, 19.423], [0.983, 1.696, 22.688], [6.561, 6.946, 24.496], [0.393, 1.646, 18.928], [8.563, 9.09, 18.939], [3.054, 1.41, 18.27], [1.068, 3.335, 17.419], [1.623, 0.067, 13.598], [3.27, 7.706, 15.037], [9.705, 4.19, 14.676], [7.112, 9.535, 16.898], [1.505, 7.09, 16.659], [9.16, 9.216, 12.35], [7.303, 4.919, 20.486], [8.546, 2.44, 13.455], [7.528, 8.007, 13.665], [8.264, 9.753, 14.92], [2.768, 3.754, 14.207], [1.024, 5.155, 15.501], [3.593, 1.452, 14.766], [8.996, 3.79, 16.669], [5.242, 7.402, 13.518], [2.471, 3.618, 19.739], [9.916, 0.518, 13.964], [5.714, 1.566, 18.713]]}, "structure_after_r2SCAN": {"cell_angstrom": [10.5, 10.5, 30.0], "elements": "O O Si O Si O Si O O O O Si O Si O O Si O O O O O O Si O O O O Si O O O Si Si Si O O Si O O Si O Si O O Si Si O O Si O Si Si O Si Si O O O O O O O O O O O Si O O Si Si O O Hf Hf O O O Hf Hf O O O O Hf Hf O Hf O Hf Hf O O O O O O O Hf Hf O O O O O O O O O Hf Hf O O O Hf Hf O O Hf O Hf O O O O Hf O Hf Hf O Hf Hf O O O O O Hf O Hf O O O O O Pm O O Ce Pm Pm O Ce O Pm O Pm O O O O O Pm O", "tags": "000011001110110101010000001100001000010110110011101011110100011001001010111221221112122122212111212211112111122112121222212221112221122212121221111111111111111111111", "positions_angstrom": [[2.664, 7.051, 7.713], [5.564, 3.476, 8.185], [6.219, 0.589, 7.214], [2.446, 10.055, 9.124], [3.101, 0.496, 13.441], [7.768, 9.848, 10.239], [6.163, 3.412, 6.684], [1.375, 8.033, 5.68], [10.456, 10.075, 10.228], [7.44, 6.29, 10.63], [8.443, 0.759, 17.435], [8.824, 4.387, 7.502], [4.617, 4.866, 14.488], [4.903, 1.931, 11.452], [7.292, 1.156, 8.326], [1.886, 5.547, 11.075], [5.41, 6.345, 6.191], [3.858, 7.047, 10.107], [6.736, 7.254, 5.881], [2.778, 7.561, 12.462], [0.376, 8.959, 7.932], [8.032, 5.595, 8.182], [9.531, 3.603, 8.742], [0.558, 3.048, 8.764], [3.46, 4.846, 8.763], [6.916, 9.828, 6.48], [3.516, 1.474, 12.156], [5.591, 0.862, 10.419], [0.179, 8.973, 6.333], [4.008, 6.889, 5.496], [3.392, 2.081, 8.785], [5.607, 4.732, 5.867], [0.749, 4.423, 11.332], [7.649, 8.38, 6.672], [3.836, 6.4, 8.64], [9.908, 4.815, 6.361], [5.872, 1.86, 6.217], [3.829, 8.124, 13.541], [5.21, 6.528, 7.789], [1.436, 7.972, 10.221], [7.545, 2.577, 12.269], [7.77, 8.082, 8.282], [8.357, 5.421, 11.699], [9.328, 7.709, 10.091], [9.162, 8.438, 6.034], [3.307, 0.58, 8.162], [8.157, 6.87, 9.267], [9.777, 5.03, 11.01], [7.437, 4.142, 11.974], [0.934, 4.253, 6.256], [0.852, 3.937, 12.854], [4.21, 3.451, 9.048], [7.161, 0.807, 9.931], [4.061, 9.698, 13.345], [1.062, 9.271, 9.353], [9.178, 9.211, 10.763], [0.987, 2.714, 5.634], [4.605, 3.312, 10.636], [1.383, 4.032, 7.785], [1.86, 5.415, 5.623], [4.829, 0.07, 7.91], [1.047, 3.184, 10.292], [7.98, 1.852, 10.865], [2.594, 0.757, 6.707], [7.766, 3.491, 6.702], [6.02, 2.122, 12.624], [0.278, 0.039, 5.827], [2.464, 6.873, 6.093], [8.678, 6.047, 13.157], [0.528, 1.597, 8.016], [2.477, 7.039, 10.984], [1.073, 1.298, 6.486], [5.885, 8.435, 18.787], [2.655, -0.195, 20.344], [4.447, 6.909, 19.065], [2.457, 8.445, 23.922], [0.986, 8.448, 22.528], [0.418, 2.374, 15.129], [8.957, 8.456, 22.321], [2.459, 1.443, 23.921], [7.166, 8.372, 20.336], [0.15, 10.097, 20.668], [3.282, 8.456, 18.77], [1.311, 10.196, 24.342], [8.172, 6.644, 19.893], [2.458, 4.941, 23.919], [10.374, 3.194, 22.806], [9.907, 6.929, 16.719], [7.711, 4.946, 23.906], [3.756, 6.694, 24.292], [5.121, 6.695, 22.816], [6.504, 1.389, 20.38], [3.755, 10.194, 24.297], [0.829, 8.296, 18.55], [8.174, 2.241, 19.573], [5.288, 10.223, 20.7], [8.958, 1.445, 22.324], [6.181, 2.426, 16.168], [0.99, 4.944, 22.523], [5.119, 10.195, 22.819], [4.399, 1.667, 16.602], [0.317, 3.242, 20.792], [7.797, -0.198, 20.57], [3.151, 3.244, 16.459], [3.703, 8.449, 22.336], [6.908, 4.408, 18.422], [0.738, 5.32, 18.492], [5.727, 3.214, 20.785], [4.849, 10.147, 16.838], [6.233, 8.446, 22.523], [5.122, 3.194, 22.816], [4.979, 6.444, 15.46], [6.733, 7.325, 15.781], [6.235, 1.443, 22.529], [2.836, 6.511, 20.21], [10.376, 6.695, 22.805], [1.732, 8.485, 20.301], [9.008, 6.698, 24.274], [6.565, 10.193, 24.341], [7.71, 8.446, 23.908], [8.961, 4.947, 22.321], [7.582, 2.643, 17.495], [1.311, 3.195, 24.343], [9.006, 10.198, 24.284], [3.707, 1.442, 22.335], [4.059, 6.182, 17.274], [9.778, 7.07, 18.638], [0.269, 6.778, 20.687], [7.713, 1.444, 23.912], [10.373, 10.198, 22.809], [3.755, 3.191, 24.292], [4.247, 10.223, 18.877], [1.721, 1.614, 20.198], [6.235, 4.946, 22.522], [6.566, 3.199, 24.337], [1.313, 6.692, 24.337], [5.717, 6.656, 20.683], [9.006, 3.197, 24.277], [1.489, 4.936, 20.332], [3.707, 4.941, 22.336], [9.279, 0.336, 19.252], [0.989, 1.446, 22.527], [6.567, 6.697, 24.336], [0.425, 1.433, 18.734], [8.61, 8.847, 18.736], [3.088, 1.197, 18.217], [1.127, 3.182, 17.358], [1.563, 0.119, 13.474], [3.275, 7.636, 15.016], [9.819, 4.098, 14.661], [7.098, 9.414, 16.852], [1.661, 6.859, 16.645], [9.126, 9.245, 12.366], [7.314, 4.694, 20.355], [8.64, 2.294, 13.418], [7.58, 7.972, 13.698], [8.34, 9.621, 14.965], [2.82, 3.628, 14.276], [1.185, 4.953, 15.486], [3.586, 1.388, 14.712], [9.112, 3.608, 16.65], [5.297, 7.46, 13.522], [2.508, 3.385, 19.597], [9.896, 0.435, 13.993], [5.759, 1.322, 18.566]]}, "notes_on_the_results": {"known_limit": "Where our DFT code holds a lanthanide's 4f shell in the core, it uses pslibrary's PAW files with an added f projector. That projector was set by agreement with VASP, so a repeat in VASP isn't wholly independent. "}, "run_times": ["melt and quench of 2 cells with the learned potential PET-MAD, 64 runs (165 atoms): 2,588 to 6,067 s each on 4 vCPUs (AMD EPYC, Intel Xeon).", "r²SCAN relaxation in our DFT code, 128 runs (165 atoms): 529 to 2,604 s each on 16 vCPUs (AMD EPYC, Intel Xeon).", "HSE06 single point in our DFT code, 4 runs (165 atoms): 817 to 1,322 s each on 16 vCPUs (AMD EPYC, Intel Xeon)."]}